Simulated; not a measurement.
{"formula": "CuInHfS3", "space_group": "P2_1/m", "property": "refractive index and optical absorption", "method": {"name": "r²SCAN by independent particles, moved to HSE06's gap, without excitons, local fields, phonons or spin–orbit coupling", "program": "dft", "known_error": "In our tests on 54 crystals with direct gaps over 1.2 eV, it missed the refractive index measured below the gap by 3% on average, while Abbe numbers were about a quarter too high, and absorption near the edge was often only half the measured."}, "notes": ["The onsets share the error of HSE06's gap. In our tests on nine compounds of Cu with an early transition metal, HSE06 was usually too wide, by 0.3 eV on average, and in two such oxides of Ag it was within 0.25.", "Coordinates of k are in the reciprocal axes of the conventional cell.", "The remaining notes are on the crystal's structure and ground state.", "r²SCAN puts Cu's and Ag's filled d levels too high, so such a compound's gap is typically 0.6 to 1.1 eV too narrow, and can close."], "caution": "Some of these results are doubtful; see the notes after them.", "structure": {"cell": {"a": 7.821, "b": 3.697, "c": 9.82, "beta": 112.63}, "sites": [["Cu", "2e", 0.0753, 0.25, 0.1013], ["In", "2e", 0.2786, 0.25, 0.8087], ["Hf", "2e", 0.6941, 0.25, 0.6623], ["S", "2e", 0.0834, 0.25, 0.3378], ["S", "2e", 0.5529, 0.25, 0.3741], ["S", "2e", 0.7597, 0.25, 0.9316]], "relaxed_in": "r²SCAN", "starting_structure": "a calculated one from the Open Quantum Materials Database"}, "values": {"refractive_index_at_long_wavelengths": 2.88, "electronic_permittivity": 8.28, "refractive_index_at_589_nm": 3.22, "refractive_index_at_589_nm_by_polarisation": {"at 25° from a": 3.11, "along b": 3.24, "at 47° from c": 3.31}, "birefringence_at_long_wavelengths": 0.123, "birefringence_at_589_nm": 0.202, "abbe_number": null, "onset_of_direct_absorption_at_1_per_μm_eV": 1.86, "onset_above_band_gap_eV": 0.43, "onset_of_direct_absorption_at_10_per_μm_eV": 2.78, "direct_absorption_at_589_nm_per_μm": 1.9, "efficiency_of_an_ideal_solar_cell_0.5_μm_thick_by_direct_absorption_percent": 18.4}, "ground_state": {"method": "r²SCAN", "program": "dft", "energy_above_hull_meV_per_atom": 58, "magnetic_order": "none"}, "notes_on_the_results": {"notes": ["Every transition is moved up by 0.67 eV, which makes the least direct gap 1.55 eV, as in HSE06. The band gap in HSE06 is 1.44 eV, and without phonons nothing is absorbed between the two.", "The transition across r²SCAN's least direct gap, at a point near k = (0.07, 0, 0.19), is forbidden or nearly so: its Kane energy 2|p|²/m is under 0.01 eV. The first transition at that point whose mean Kane energy is 1 eV or more lies 1.84 eV higher.", "Direct absorption that is under 1 per μm, but can still matter in a thick piece, begins at the least direct gap of 1.55 eV.", "The polarisations' onsets lie close together: their spread, from where one reaches 1 per μm to where all do, is 0.07 eV.", "Up to 9 eV, the mean ε₂, smoothed by 0.1 eV, has peaks of 12 at 3.7 eV and 8.5 at 6.5 eV.", "Light of 589 nm lies above the direct gap, so the index there is the real part of a complex one, which we haven't tested and which can change fast with the wavelength. The mean index rises by 0.2863 from 656 to 486 nm, for an Abbe number of 7.8, which doesn't count, since the crystal absorbs at or near those wavelengths.", "Sunlight (AM1.5G) offers 31.3 mA/cm² above the band gap of 1.44 eV, of which a film 500 nm thick on a mirror, with no reflection at its front, absorbs 17.7 by direct transitions. With only the radiative loss of a perfect absorber with that gap, a film's efficiency would be 18.4%."]}, "run_times": {"this_property": ["HSE06 single point with band energies (12 atoms, 70 k-points, bands at 8 k-points): 30 s on 16 vCPUs (AMD EPYC).", "r²SCAN single point with independent-particle optics (12 atoms, 120 k-points, 60-point k-mesh for the optics, 136 bands, k·p interpolation between the k-points): 91 s on 4 vCPUs (AMD EPYC).", "r²SCAN single point with independent-particle optics (12 atoms, 120 k-points, 1 k-point for the optics, 28 empty bands): 43 s on 4 vCPUs (AMD EPYC).", "Together these used 17 vCPU-minutes."]}}